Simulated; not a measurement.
{"series": "The ions of TaBrₙ, in the gas", "what_changes": "the number of Br ligands, n", "about": "These values are gathered from the members' own records, and the series may have further members that aren't given here. A pair of members is compared in the methods that have both. The methods disagree on it if two put it in opposite orders, each by more than any stated margin, and it's otherwise too close to tell if one is within that margin. Signs are counted likewise. A percentage is null where the mean size is within the margin. Agreement between methods doesn't show that they're right.", "quantities": [{"quantity": "the vertical ionisation energy, in eV", "methods_and_checks": ["Single points in PySCF, in a triple-zeta basis with diffuse functions (quadruple zeta for CCSD(T)), on ωB97X-D3(BJ) structures, with a shared spin–orbit shift and, unless the value is vertical, zero-point energy. A member may never have been made. The check that follows covers only the members that are marked as within it. On 24 measured vertical ionisation energies of transition metals' compounds (d⁰ and d¹⁰ halides and oxides, metallocenes and two carbonyls), ωB97M-V is off by a mean of 0.22 eV (2.3%), which passes the limit of 5% that was set beforehand, as do its trends."], "members": [{"member": "TaBr", "note": "The methods disagree on the spin of TaBr: the quintet is lower in PBE0-D3(BJ) and r²SCAN-D4, by up to 0.28 eV. The relaxed TaBr is taken as the triplet in every method. The methods disagree on the spin of TaBr: the singlet is lower in r²SCAN-D4, by up to 0.02 eV. The relaxed TaBr is taken as the triplet in every method. Its own record has more doubts.", "ωB97M-V": 7.59, "PBE0-D3(BJ)": 7.23, "r²SCAN-D4": 7.11, "B2GP-PLYP-D3(BJ)": 7.36, "CCSD(T)": 7.51}, {"member": "TaBr2", "note": "The doublet of TaBr2 lies too close to its quartet to be sure of its spin.", "ωB97M-V": 7.91, "PBE0-D3(BJ)": 7.91, "r²SCAN-D4": 7.85, "B2GP-PLYP-D3(BJ)": 7.78, "CCSD(T)": 7.88}, {"member": "TaBr4", "ωB97M-V": 7.38, "PBE0-D3(BJ)": 7.18, "r²SCAN-D4": 7.03, "B2GP-PLYP-D3(BJ)": 6.95, "CCSD(T)": 7.09}, {"member": "TaBr5", "ωB97M-V": 10.16, "PBE0-D3(BJ)": 9.73, "r²SCAN-D4": 9.49, "B2GP-PLYP-D3(BJ)": 10.02, "CCSD(T)": 10.04}], "agreement": {"margin": 0.05, "all methods": {"on_each_member's_sign": {"agree": 4, "disagree": 0}, "on_each_pair's_order": {"agree": 5, "disagree": 0, "too_close_to_tell": 1}}, "PBE0-D3(BJ) against ωB97M-V": {"on_each_member's_sign": {"agree": 4, "disagree": 0}, "on_each_pair's_order": {"agree": 5, "disagree": 0, "too_close_to_tell": 1}, "mean_difference": -0.247, "mean_absolute_difference_as_percent_of_the_mean_size": 3.0, "mean_absolute_difference_in_changes_between_members_as_percent_of_their_mean_size": 16.7}, "r²SCAN-D4 against ωB97M-V": {"on_each_member's_sign": {"agree": 4, "disagree": 0}, "on_each_pair's_order": {"agree": 6, "disagree": 0}, "mean_difference": -0.39, "mean_absolute_difference_as_percent_of_the_mean_size": 4.7, "mean_absolute_difference_in_changes_between_members_as_percent_of_their_mean_size": 22.6}, "B2GP-PLYP-D3(BJ) against ωB97M-V": {"on_each_member's_sign": {"agree": 4, "disagree": 0}, "on_each_pair's_order": {"agree": 6, "disagree": 0}, "mean_difference": -0.232, "mean_absolute_difference_as_percent_of_the_mean_size": 2.8, "mean_absolute_difference_in_changes_between_members_as_percent_of_their_mean_size": 11.4}, "CCSD(T) against ωB97M-V": {"on_each_member's_sign": {"agree": 4, "disagree": 0}, "on_each_pair's_order": {"agree": 6, "disagree": 0}, "mean_difference": -0.13, "mean_absolute_difference_as_percent_of_the_mean_size": 1.6, "mean_absolute_difference_in_changes_between_members_as_percent_of_their_mean_size": 9.5}}}, {"quantity": "the adiabatic ionisation energy, in eV", "methods_and_checks": ["Single points in PySCF, in a triple-zeta basis with diffuse functions (quadruple zeta for CCSD(T)), on ωB97X-D3(BJ) structures, with a shared spin–orbit shift and, unless the value is vertical, zero-point energy. A member may never have been made. Each ion has the lowest form that any start reached. Other isomers weren't searched for, and may lie lower. The check that follows covers only the members that are marked as within it. On 23 measured adiabatic ionisation energies of transition metals' compounds (small oxides, carbonyls, Cp compounds and three monofluorides), ωB97M-V is off by a mean of 0.22 eV (2.9%), which passes the limit of 5% that was set beforehand, as do its trends."], "members": [{"member": "TaBr", "note": "The methods disagree on the spin of TaBr: the quintet is lower in PBE0-D3(BJ) and r²SCAN-D4, by up to 0.28 eV. The relaxed TaBr is taken as the triplet in every method. The methods disagree on the spin of TaBr: the singlet is lower in r²SCAN-D4, by up to 0.02 eV. The relaxed TaBr is taken as the triplet in every method. Its own record has more doubts.", "ωB97M-V": 7.52, "PBE0-D3(BJ)": 7.15, "r²SCAN-D4": 7.05, "B2GP-PLYP-D3(BJ)": 7.3, "CCSD(T)": 7.45}, {"member": "TaBr2", "note": "The doublet of TaBr2 lies too close to its quartet to be sure of its spin.", "ωB97M-V": 7.58, "PBE0-D3(BJ)": 7.58, "r²SCAN-D4": 7.52, "B2GP-PLYP-D3(BJ)": 7.5, "CCSD(T)": 7.66}, {"member": "TaBr4", "ωB97M-V": 7.06, "PBE0-D3(BJ)": 6.88, "r²SCAN-D4": 6.76, "B2GP-PLYP-D3(BJ)": 6.71, "CCSD(T)": 6.88}, {"member": "TaBr5", "note": "TaBr5⁺ has 1 new Br–Br contact at a bonding distance (2.75 Å). So this value isn't comparable with an intact ion's.", "ωB97M-V": 9.3, "PBE0-D3(BJ)": 9.14, "r²SCAN-D4": 9.13, "B2GP-PLYP-D3(BJ)": 9.22, "CCSD(T)": 9.31}], "agreement": {"margin": 0.05, "all methods": {"on_each_member's_sign": {"agree": 4, "disagree": 0}, "on_each_pair's_order": {"agree": 6, "disagree": 0}}, "PBE0-D3(BJ) against ωB97M-V": {"on_each_member's_sign": {"agree": 4, "disagree": 0}, "on_each_pair's_order": {"agree": 6, "disagree": 0}, "mean_difference": -0.177, "mean_absolute_difference_as_percent_of_the_mean_size": 2.3, "mean_absolute_difference_in_changes_between_members_as_percent_of_their_mean_size": 16.7}, "r²SCAN-D4 against ωB97M-V": {"on_each_member's_sign": {"agree": 4, "disagree": 0}, "on_each_pair's_order": {"agree": 6, "disagree": 0}, "mean_difference": -0.25, "mean_absolute_difference_as_percent_of_the_mean_size": 3.2, "mean_absolute_difference_in_changes_between_members_as_percent_of_their_mean_size": 20.1}, "B2GP-PLYP-D3(BJ) against ωB97M-V": {"on_each_member's_sign": {"agree": 4, "disagree": 0}, "on_each_pair's_order": {"agree": 6, "disagree": 0}, "mean_difference": -0.182, "mean_absolute_difference_as_percent_of_the_mean_size": 2.3, "mean_absolute_difference_in_changes_between_members_as_percent_of_their_mean_size": 14.0}, "CCSD(T) against ωB97M-V": {"on_each_member's_sign": {"agree": 4, "disagree": 0}, "on_each_pair's_order": {"agree": 6, "disagree": 0}, "mean_difference": -0.04, "mean_absolute_difference_as_percent_of_the_mean_size": 1.1, "mean_absolute_difference_in_changes_between_members_as_percent_of_their_mean_size": 12.7}}}, {"quantity": "the adiabatic electron affinity, in eV", "methods_and_checks": ["Single points in PySCF, in a triple-zeta basis with diffuse functions (quadruple zeta for CCSD(T)), on ωB97X-D3(BJ) structures, with a shared spin–orbit shift and, unless the value is vertical, zero-point energy. A member may never have been made. Each ion has the lowest form that any start reached. Other isomers weren't searched for, and may lie lower. The check that follows covers only the members that are marked as within it. On 36 measured adiabatic electron affinities of transition metals' compounds (mostly oxides and carbonyls, with only two halides), ωB97M-V is off by a mean of 0.20 eV (9.8%), which passes the limit of 12% that was set beforehand, as do its trends."], "members": [{"member": "TaBr", "note": "The methods disagree on the spin of TaBr: the quintet is lower in PBE0-D3(BJ) and r²SCAN-D4, by up to 0.28 eV. The relaxed TaBr is taken as the triplet in every method. The methods disagree on the spin of TaBr: the singlet is lower in r²SCAN-D4, by up to 0.02 eV. The relaxed TaBr is taken as the triplet in every method. Its own record has more doubts.", "ωB97M-V": 1.28, "PBE0-D3(BJ)": 1.37, "r²SCAN-D4": 1.39, "B2GP-PLYP-D3(BJ)": 1.31, "CCSD(T)": 1.31}, {"member": "TaBr2", "note": "The methods disagree on the spin of TaBr2⁻: the singlet is lower in r²SCAN-D4, by up to 0.07 eV. The relaxed TaBr2⁻ is taken as the triplet in every method. The doublet of TaBr2 lies too close to its quartet to be sure of its spin.", "ωB97M-V": 1.89, "PBE0-D3(BJ)": 1.52, "r²SCAN-D4": 1.39, "B2GP-PLYP-D3(BJ)": 1.73, "CCSD(T)": 1.78}, {"member": "TaBr4", "ωB97M-V": 2.22, "PBE0-D3(BJ)": 2.06, "r²SCAN-D4": 1.98, "B2GP-PLYP-D3(BJ)": 1.97, "CCSD(T)": 2.11}, {"member": "TaBr5", "ωB97M-V": 3.0, "PBE0-D3(BJ)": 2.71, "r²SCAN-D4": 2.56, "B2GP-PLYP-D3(BJ)": 2.62, "CCSD(T)": 2.83}], "agreement": {"margin": 0.05, "all methods": {"on_each_member's_sign": {"agree": 4, "disagree": 0}, "on_each_pair's_order": {"agree": 5, "disagree": 0, "too_close_to_tell": 1}}, "PBE0-D3(BJ) against ωB97M-V": {"on_each_member's_sign": {"agree": 4, "disagree": 0}, "on_each_pair's_order": {"agree": 6, "disagree": 0}, "mean_difference": -0.182, "mean_absolute_difference_as_percent_of_the_mean_size": 10.8, "mean_absolute_difference_in_changes_between_members_as_percent_of_their_mean_size": 27.5}, "r²SCAN-D4 against ωB97M-V": {"on_each_member's_sign": {"agree": 4, "disagree": 0}, "on_each_pair's_order": {"agree": 5, "disagree": 0, "too_close_to_tell": 1}, "mean_difference": -0.268, "mean_absolute_difference_as_percent_of_the_mean_size": 15.4, "mean_absolute_difference_in_changes_between_members_as_percent_of_their_mean_size": 37.0}, "B2GP-PLYP-D3(BJ) against ωB97M-V": {"on_each_member's_sign": {"agree": 4, "disagree": 0}, "on_each_pair's_order": {"agree": 6, "disagree": 0}, "mean_difference": -0.19, "mean_absolute_difference_as_percent_of_the_mean_size": 9.8, "mean_absolute_difference_in_changes_between_members_as_percent_of_their_mean_size": 24.0}, "CCSD(T) against ωB97M-V": {"on_each_member's_sign": {"agree": 4, "disagree": 0}, "on_each_pair's_order": {"agree": 6, "disagree": 0}, "mean_difference": -0.09, "mean_absolute_difference_as_percent_of_the_mean_size": 5.0, "mean_absolute_difference_in_changes_between_members_as_percent_of_their_mean_size": 10.9}}}, {"quantity": "the peak of the total cross section for ionisation by electrons, in Å²", "methods_and_checks": ["The binary-encounter-Bethe (BEB) model, on PySCF's Hartree–Fock orbitals with its threshold moved to DFT's ionisation energy, or on G₀W₀'s levels from ωB97X-D3(BJ). Both have core potentials beyond Ne. On 1 measured peak cross section of a transition metal's compound, BEB on Hartree–Fock's levels is off by 0.30 Å² (2.0%), but that is too few to judge."], "members": [{"member": "TaBr", "note": "Hartree–Fock's electronic state is only partly like DFT's, so the sum on its levels is rougher than usual. The methods disagree on the spin of TaBr: the quintet is lower in PBE0-D3(BJ) and r²SCAN-D4, by up to 0.28 eV. The relaxed TaBr is taken as the triplet in every method. Its own record has more doubts.", "BEB on Hartree–Fock's levels": 9.56, "BEB on G₀W₀'s levels": 11.5}, {"member": "TaBr2", "note": "The doublet of TaBr2 lies too close to its quartet to be sure of its spin.", "BEB on Hartree–Fock's levels": 13.3, "BEB on G₀W₀'s levels": 14.4}, {"member": "TaBr4", "BEB on Hartree–Fock's levels": 19.0, "BEB on G₀W₀'s levels": 21.8}, {"member": "TaBr5", "BEB on Hartree–Fock's levels": 22.7, "BEB on G₀W₀'s levels": 26.0}], "agreement": {"BEB on G₀W₀'s levels against BEB on Hartree–Fock's levels": {"on_each_member's_sign": {"agree": 4, "disagree": 0}, "on_each_pair's_order": {"agree": 6, "disagree": 0}, "mean_difference": 2.29, "mean_absolute_difference_as_percent_of_the_mean_size": 14.2, "mean_absolute_difference_in_changes_between_members_as_percent_of_their_mean_size": 16.5}}}, {"quantity": "the mean static electronic polarisability, in Å³", "methods_and_checks": ["ωB97M-V without its VV10 term, in PySCF, with all electrons in x2c-TZVPPall and diffuse functions. The polarisability is the electronic part alone, from the dipole in small static fields. The check that follows covers only the members that are marked as within it. On 16 measured polarisabilities (of hydrides, halides, three metallocenes and OsO4), ωB97M-V is off by a mean of 0.31 Å³ (3.6%), which passes the limit of 6% that was set beforehand, as do its trends."], "members": [{"member": "TaBr", "note": "The methods disagree on the spin of TaBr: the quintet is lower in PBE0-D3(BJ) and r²SCAN-D4, by up to 0.28 eV. The relaxed TaBr is taken as the triplet in every method. The methods disagree on the spin of TaBr: the singlet is lower in r²SCAN-D4, by up to 0.02 eV. The relaxed TaBr is taken as the triplet in every method. Its own record has more doubts.", "ωB97M-V": 14.4}, {"member": "TaBr2", "note": "The doublet of TaBr2 lies too close to its quartet to be sure of its spin.", "ωB97M-V": 13.4}, {"member": "TaBr4", "ωB97M-V": 19.6}, {"member": "TaBr5", "ωB97M-V": 23.2}]}]}